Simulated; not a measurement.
{"material": "amorphous As₇Sb₇Te₈₆", "family": "infrared chalcogenide glasses", "design": {"base": "Te", "second": "Sb", "second_percent": 7, "third": "As", "third_percent": 7, "fourth": null, "fourth_percent": 0}, "nominal_atomic_percent": {"As": 7.0, "Sb": 7.0, "Te": 86.0}, "method": "One cell of this glass, which learned potentials quenched from the melt and DFT then relaxed. One cell's values scatter about the glass's. The melts were cooled under a load, which was chosen to bring six trial glasses near their measured densities. So fast a quench leaves more disorder than a real glass has, and the composition may really crystallise or unmix. VASP then calculated the cells in r²SCAN+rVV10 at one k-point, without spin. A cell counts as relaxed if no force is over 0.15 eV/Å. A learned potential proposes how the ions follow a strain or a field, and directions in which it slides are pinned. That can leave one cell's modulus a fifth too high. The moduli are Voigt's averages, an upper bound. Neighbours are counted within 0.4 Å of the sum of their covalent radii but not across four-membered rings, and their means are over the atoms. The mean bond length averages each kind of bond's median. The formation energy is from the elements' crystals and molecules, whose runs had their own cutoff and k-meshes, with no correction. The electrons' responses are plain r²SCAN's. The spectrum is of independent electrons on a finer mesh, with the empty bands raised by HSE06's shift. Tauc's line is fitted where α is 100,000 to 400,000 per cm. The index is at 1550 nm, from that spectrum alone. The index leaves out the defects' absorption, below the Tauc gap or under 0.25 eV in r²SCAN. A nearly gapless cell's index can be a fifth from the others'.", "check_against_measurements": {"summary": "Against measurements on chalcogenide films and glasses, this method's mean error, and its root-mean-square error in a change, were: density 3% low and 4% (32 cases, and 1 with no value); Young's modulus 14% low and 20% (32 cases); index 7% high and 11% (18 cases); dielectric constant κ 4% high and 24% (8 cases, and 2 with no value); Tauc gap 22% low and 29% (27 cases). Over amorphous materials of all sorts, they were 1% high and 2% for 50 bond lengths, and 1% high and 13% for 53 coordination numbers. Between like materials the Tauc gap did no better than predicting no change. There were too few cases to judge dielectric constant κ. No formation energy or thermal conductivity was compared.", "properties": {"density": {"bar": "met", "least_change_taken_as_resolved": "10%"}, "Young's modulus": {"bar": "missed, with an error in a change of 20%, against a bar of 13% and 44% for predicting no change", "least_change_taken_as_resolved": "22%"}, "refractive index": {"bar": "missed, with an error in a change of 11%, against a bar of 3.5% and 22% for predicting no change", "least_change_taken_as_resolved": "13%"}, "mean bond length": {"bar": "missed, with an error in a change of 2.7% among films, against a bar of 2% and 22% for predicting no change", "least_change_taken_as_resolved": "4%"}, "mean coordination number": {"bar": "missed, with an error in a change of 13% (15% among films), against a bar of 10% and 69% for predicting no change", "least_change_taken_as_resolved": "17%"}}, "failed": {"Tauc gap, between like materials": "an error in a change of 29%, against a bar of 9% and 24% for predicting no change"}}, "atoms_in_the_cell": {"As": 7, "Sb": 7, "Te": 86}, "density_g_per_cm3": 5.749, "youngs_modulus_gpa": 21.437, "mean_coordination": 2.26, "mean_bond_length_angstrom": 2.805, "formation_energy_ev_per_atom": 0.101, "bulk_modulus_gpa": 15.745, "shear_modulus_gpa": 8.419, "failures": [], "structure_from_the_learned_potential": {"cubic_cell_side_angstrom": 15.044, "positions_angstrom": {"As": [[1.275, 4.82, 1.501], [11.478, 11.347, 4.195], [7.046, 12.961, 13.039], [1.461, 10.667, 1.761], [0.727, 2.567, 9.454], [13.395, 10.202, 3.107], [13.524, 3.838, 3.373]], "Sb": [[2.191, 0.871, 0.127], [6.313, 3.221, 6.583], [9.287, 6.07, 0.227], [8.588, 4.166, 3.59], [8.511, 0.833, 9.252], [8.446, 0.355, 5.36], [5.062, 10.85, 4.086]], "Te": [[4.809, 5.772, 13.291], [1.003, 0.486, 6.177], [5.811, 9.356, 6.464], [9.384, 14.898, 13.794], [14.946, 12.311, 14.078], [8.104, 12.201, 7.544], [5.53, 9.494, 0.051], [14.782, 1.674, 1.421], [6.971, 5.024, 1.414], [6.927, 13.518, 1.893], [5.327, 10.967, 12.373], [10.613, 2.739, 1.983], [4.415, 7.152, 10.925], [0.726, 1.561, 11.887], [12.623, 13.029, 0.522], [13.955, 7.843, 4.178], [6.881, 2.866, 11.104], [9.764, 9.429, 4.715], [7.783, 7.161, 13.089], [11.986, 7.01, 10.404], [9.867, 9.094, 13.193], [12.716, 4.565, 9.218], [8.462, 10.905, 11.545], [2.552, 9.12, 11.43], [0.593, 6.609, 8.273], [6.242, 0.311, 7.58], [2.871, 6.878, 2.027], [1.45, 11.964, 5.432], [12.417, 6.68, 13.279], [5.9, 4.552, 9.192], [12.309, 1.489, 7.488], [7.152, 6.049, 5.719], [10.272, 14.068, 7.573], [13.754, 6.041, 1.802], [3.117, 3.227, 12.514], [12.864, 0.686, 14.762], [11.274, 2.633, 10.68], [11.086, 12.776, 11.472], [11.898, 4.737, 5.235], [11.76, 7.619, 7.328], [10.653, 0.313, 3.318], [6.894, 13.541, 10.486], [2.935, 1.522, 8.442], [7.399, 1.579, 14.658], [1.066, 8.535, 0.371], [5.238, 14.897, 14.098], [3.33, 8.069, 7.397], [6.241, 8.637, 2.732], [12.561, 10.582, 10.75], [3.002, 12.529, 12.884], [2.019, 13.912, 2.185], [13.194, 14.779, 11.355], [9.121, 6.114, 7.908], [3.425, 5.343, 6.552], [2.817, 13.168, 10.107], [9.103, 2.834, 7.007], [4.624, 5.475, 4.078], [0.441, 11.78, 9.722], [0.062, 8.007, 10.67], [9.225, 9.478, 1.936], [14.033, 9.827, 13.197], [11.991, 9.676, 0.996], [14.096, 14.092, 8.852], [2.267, 2.167, 4.251], [0.563, 4.413, 4.883], [4.402, 11.074, 8.432], [10.08, 10.073, 7.979], [7.773, 12.561, 4.477], [2.309, 9.582, 4.116], [13.851, 4.26, 13.145], [3.884, 12.958, 6.339], [14.081, 9.358, 6.859], [13.39, 0.695, 5.055], [12.577, 11.744, 6.524], [3.869, 11.624, 0.997], [4.398, 1.143, 10.964], [4.242, 14.822, 3.63], [9.346, 4.62, 11.43], [9.224, 12.652, 0.593], [3.648, 2.894, 1.381], [10.025, 3.583, 14.065], [1.977, 4.779, 10.126], [1.23, 5.367, 13.887], [6.595, 1.89, 3.759], [8.195, 8.384, 9.255], [10.567, 6.314, 3.414]]}}, "structure_relaxed_by_dft": {"cubic_cell_side_angstrom": 15.279, "positions_angstrom": {"As": [[1.461, 4.849, 1.421], [11.725, 11.284, 4.212], [7.301, 12.865, 13.126], [1.671, 10.719, 1.807], [0.684, 2.498, 9.548], [13.717, 10.376, 3.068], [13.657, 4.219, 3.299]], "Sb": [[2.168, 0.914, 0.256], [6.323, 3.476, 6.785], [9.177, 6.148, 0.123], [8.7, 4.231, 3.589], [8.515, 0.758, 9.438], [8.433, 0.448, 5.574], [5.383, 10.924, 4.332]], "Te": [[4.847, 5.772, 13.381], [1.004, 0.524, 6.203], [5.717, 9.298, 6.724], [9.551, 14.997, 13.902], [15.215, 12.477, 14.373], [8.186, 12.281, 7.679], [5.692, 9.757, 0.184], [14.976, 1.789, 1.374], [6.982, 5.012, 1.436], [7.064, 13.972, 1.98], [5.298, 11.049, 12.686], [10.684, 2.877, 1.845], [4.333, 7.187, 11.046], [0.707, 1.571, 12.014], [12.917, 13.366, 0.526], [14.42, 8.044, 4.163], [6.792, 2.898, 11.262], [10.25, 9.142, 4.963], [7.72, 7.244, 13.223], [12.105, 6.828, 10.64], [9.845, 9.195, 13.447], [13.233, 4.494, 9.953], [8.633, 10.948, 11.668], [2.486, 9.212, 11.532], [0.571, 6.66, 8.511], [6.323, 0.174, 7.658], [3.008, 6.994, 1.875], [1.667, 11.863, 5.389], [12.421, 6.976, 13.533], [6.319, 4.897, 9.403], [12.308, 1.464, 7.459], [7.186, 6.089, 5.798], [10.458, 14.446, 7.727], [14.152, 6.472, 1.874], [3.0, 3.18, 12.745], [13.147, 0.692, 14.873], [11.206, 2.557, 10.758], [11.282, 12.89, 11.634], [11.94, 5.042, 5.106], [12.338, 8.036, 7.178], [10.9, 0.595, 3.391], [6.868, 13.824, 10.701], [2.666, 1.224, 8.328], [7.568, 1.554, 14.583], [1.442, 8.716, 0.188], [5.625, 14.78, 14.952], [3.116, 8.072, 7.564], [6.458, 8.674, 2.866], [12.872, 10.757, 10.909], [3.1, 12.742, 13.107], [2.171, 14.207, 2.372], [13.346, 14.933, 11.405], [9.54, 6.244, 7.61], [3.392, 5.394, 6.683], [3.016, 13.501, 10.403], [9.104, 2.82, 7.061], [4.609, 5.654, 4.238], [0.742, 12.142, 9.616], [0.011, 8.063, 10.914], [9.182, 9.564, 2.189], [14.1, 10.153, 13.362], [12.097, 9.922, 1.114], [14.367, 14.264, 8.926], [2.061, 2.333, 4.331], [0.39, 4.497, 4.983], [4.446, 11.188, 8.547], [10.311, 10.282, 8.156], [8.123, 12.16, 4.9], [2.559, 9.504, 4.047], [13.697, 4.584, 14.04], [3.98, 13.016, 6.425], [14.415, 9.94, 7.08], [13.243, 0.884, 4.906], [12.737, 12.118, 6.515], [4.025, 11.84, 1.16], [4.474, 1.301, 11.241], [4.364, 15.067, 3.772], [9.451, 4.623, 11.483], [9.361, 13.009, 0.664], [3.664, 3.06, 1.287], [10.029, 3.683, 14.1], [2.009, 4.705, 10.217], [1.095, 5.418, 14.111], [6.708, 2.171, 3.916], [8.61, 8.308, 9.225], [10.743, 6.84, 3.311]]}}, "run_times": ["melt and quench on a learned NEP in LAMMPS, and an anneal on PET-MAD-S 1.6, 6 runs (100 atoms): 735 to 903 s each on 4 vCPUs (AMD EPYC, Intel Xeon).", "r²SCAN+rVV10 relaxation in VASP, 6 runs (100 atoms): 837 to 3,024 s each on 16 vCPUs (AMD EPYC, Intel Xeon).", "a step, with no result, 4 runs: 70 to 176 s each on 16 vCPUs (AMD EPYC, Intel Xeon).", "r²SCAN+rVV10 elastic constants in VASP, 6 runs (100 atoms): 960 to 1,884 s each on 16 vCPUs (AMD EPYC, Intel Xeon).", "HSE06 levels in VASP, 4 runs (100 atoms): 183 to 347 s each on 16 vCPUs (AMD EPYC, Intel Xeon).", "r²SCAN optical spectrum in VASP, 4 runs (100 atoms): 459 to 863 s each on 16 vCPUs (AMD EPYC, Intel Xeon)."]}